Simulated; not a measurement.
{"subject": "2H-WS₂ with Fe on 4.17% of the W sites (7.7×10²⁰ cm⁻³)", "series": ["Dopants on 4.17% of the W sites of 2H-WS₂ (7.7×10²⁰ cm⁻³)", "Fe on W in 2H-WS₂"], "host": {"name": "2H-WS₂", "space_group": "P6_3/mmc", "conventional_vectors_ang": {"a": [3.17, 0.0, 0.0], "b": [-1.585, 2.746, 0.0], "c": [0.0, 0.0, 12.494]}, "about": "Its lattice was relaxed beforehand in our DFT code, with r²SCAN+rVV10. It's the bulk layered crystal, and not a monolayer. Where the cell has several layers, only one holds a dopant.", "conduction_edge_at": "0.53 of the way from Γ to K", "valence_edge_at": "Γ"}, "cell": {"about": "One neutral dopant in a periodic cell with the undoped lattice, so the dopants form an ordered array, all of them substitutional, with no pairs, clusters or compensating defects. It doesn't show whether so much can be dissolved, or how much of it would be active in a real sample. In particular, one neutral dopant can't form a negative DX centre by taking another's electron.", "formula": "W23S48Fe", "nearest_dopants_apart_ang": 11.0, "vectors_ang": [[0.0, -10.983, 0.0], [-9.511, -5.491, 0.0], [0.0, 0.0, -12.494]]}, "structure": {"method": "r²SCAN+rVV10 in VASP 6.6.1 (our patched build), on a k-mesh of 3×3×3, through Γ, with our own optimiser. PBEsol first relaxed 6 starts with no symmetry in a cell of 72 atoms: the dopant on its site, with its neighbours moved out or in, with a bond broken in either of two ways, and shaken. r²SCAN+rVV10 then relaxed the lowest few there, each with the symmetry that it nearly had, and the best once more with no symmetry and a bond stretched. A form with less symmetry is taken only if it's lower by about 0.03 eV. In r²SCAN+rVV10, a dopant whose valence differs from the replaced atom's began with a moment, and unless one is given lost it, or was lower without it. A hybrid's own relaxation, which wasn't run, might trap a carrier that this leaves free.", "known_error": "The search can miss a lower form for a dopant with two or more spare electrons. ", "site": "W site, beside 6 S", "point_group": "-6m2", "keeps_the_site's_symmetry": true, "dopant's_move_ang": 0.0, "bonds_ang": ["S 2.425", "S 2.425", "S 2.425", "S 2.425", "S 2.425", "S 2.425"], "moment_bohr_magnetons": 2.01, "the_replaced_atom's_bonds_ang": ["S 2.409", "S 2.409", "S 2.409", "S 2.409", "S 2.409", "S 2.409"], "atoms_near_the_dopant_ang": ["Fe 0.000 0.000 0.000", "S 0.000 1.855 1.562", "S 0.000 1.855 -1.562", "S -1.607 -0.928 1.562", "S -1.607 -0.928 -1.562", "S 1.607 -0.928 1.562", "S 1.607 -0.928 -1.562", "W -1.619 -2.741 0.000", "W 3.183 -0.032 0.000", "W 1.619 -2.740 0.000", "W -1.564 2.772 0.000", "W -3.183 -0.032 0.000", "W 1.564 2.772 0.000", "S 3.145 1.816 1.557", "S 3.145 1.816 -1.556", "S 0.000 -3.631 1.557", "S 0.000 -3.631 -1.556", "S -3.145 1.816 1.557", "S -3.145 1.816 -1.556"], "other_forms": [{"energy_over_it_eV": 0.09, "site": "W site, beside 6 S", "point_group": "m", "keeps_the_site's_symmetry": false, "dopant's_move_ang": 0.21, "bonds_ang": ["S 2.294", "S 2.294", "S 2.300", "S 2.300", "S 2.491", "S 2.556"], "moment_bohr_magnetons": 2.0}, {"energy_over_it_eV": 0.21, "site": "W site, beside 6 S", "point_group": "mm2", "keeps_the_site's_symmetry": false, "dopant's_move_ang": 0.1, "bonds_ang": ["S 2.291", "S 2.291", "S 2.291", "S 2.291", "S 2.321", "S 2.321"], "moment_bohr_magnetons": 2.0}, {"energy_over_it_eV": 0.27, "site": "W site, beside 6 S", "point_group": "-6m2", "keeps_the_site's_symmetry": true, "dopant's_move_ang": 0.0, "bonds_ang": ["S 2.309", "S 2.309", "S 2.309", "S 2.309", "S 2.309", "S 2.309"], "moment_bohr_magnetons": 2.0}], "notes": ["Another site or form lies close, and the other methods might prefer it."]}, "lattice_strain": {"method": "r²SCAN+rVV10 in VASP 6.6.1 (our patched build): the doped cell's stress, less the undoped cell's and corrected for the plane waves' cutoff and the forces left on its atoms, over the host's stiffness. This is the strain that would free the cell, to first order, averaged over the dopant's orientations. It includes the free carriers' own effect. The bands below are at the undoped lattice, and the gap's further change is the undoped host's under this strain, in r²SCAN+rVV10.", "known_error": "Against measured lattices, for 17 dopants in Si, Ge, diamond, GaAs, GaSb and two oxides, the median error in the strain over the dopants' density was 0.25 Å³, or 9%, with every sign right, which passed our check. In those oxides, Nb's in SrTiO₃ was 1% too large, and Sn's in In₂O₃ 37% too small. It has no layered host.", "mean_linear_strain_percent": 0.003, "by_axis_percent": {"across c": 0.114, "along c": -0.219}, "linear_strain_over_the_dopants'_density_ang3": 0.04, "gap's_further_change_eV": -0.013}, "bands": {"method": "Each method is a self-consistent run in VASP 6.6.1 (our patched build) on the structure above, with a Gaussian smearing of 0.08 eV and no spin–orbit coupling. Our own script unfolds its orbitals by projecting them on the host's Bloch states. A doped cell's band edge is where most of the weight of the host's edge state has gone, so the dopant's own states may lie in the gap beyond it. Where the dopant splits degenerate states, an edge or valley is the mean of those that fold onto one k-point of the cell. Changes are from the same cell with no dopant, and an edge's own shift is against the mean potential at the cores of the host's atoms beyond the dopant's neighbours. A share on an atom is that of the weight within all the atoms' spheres. Carriers count as free where over half of their orbital (or 35%, if that gives a whole number of them) lies on the host's few states nearest the edge, or nearly all on its nearest dozen, and the edge itself holds some. Two filled orbitals that share one such state evenly count as one. The plane waves reach 430 eV, with the PAW files Fe_pv, S_GW and W_sv. Levels are from the doped cell's valence edge, and their ranges are over the k-points that were run. The dopant's own are the states with over a quarter of their weight on it, within the energies that were looked at. For these levels, an edge that isn't well defined is taken as the undoped cell's, aligned by the potential at the cores, or, in a cell with no free carriers or partly filled band, as its lowest empty level, if that is higher.", "known_error": "Which of a dopant's carriers are bound, and its own levels, weren't checked against measurements, and one dopant in a cell can't be a mixture of charge states. Mo on 6.25% of In₂O₃'s In sites has no free electrons here in HSE06, though measured Mo-doped films have 2 to 5×10²⁰ cm⁻³. In our tests on F in ZnO and Al in Si, a cutoff of 620 eV with finer grids moved the meta-GGAs' change of gap, Fermi level and mass by at most 1%. For Al in 54 atoms of Si, a finer k-mesh moved HSE06's by 3%, 1% and under 1%. The array's shape matters. For 147 dopants in two shapes of cell, scaled to one concentration, r²SCAN's change of gap differed by a median of 0.012 eV (28% of it), and for one in ten by over 0.04 eV, or more than its own size. ", "r²SCAN, a meta-GGA": {"k_mesh": "5×5×5, through Γ", "spin": "It was started with a moment, and the array's moments are all parallel. An edge's level is the two spins' mean.", "outcome": "It gives no free carriers.", "moment_bohr_magnetons": {"cell": 2.01, "in_the_dopant's_sphere": 3.13, "in_its_neighbours'": 0.31}, "undoped_gap_eV": 1.149, "conduction_edge": {"shift_eV": 0.032, "weight_kept_percent": 82, "on_the_dopant_percent": 7.3, "split_in_the_majority_spin_between": [{"shift_eV": 0.052, "weight_percent": 64}, {"shift_eV": 0.234, "weight_percent": 23}], "minority_spin_over_majority_eV": -0.119}, "valence_edge": {"note": "It isn't well defined, since the dopant spreads its weight over levels that lie well apart.", "split_in_the_majority_spin_between": [{"shift_eV": -0.243, "weight_percent": 60}, {"shift_eV": 0.494, "weight_percent": 36}]}, "gap_between_the_cell's_filled_and_empty_bands_at_the_k_points_run_eV": 0.164, "next_valleys": [{"band": "conduction", "at": "0.25 of the way from K to H", "from_the_edge_when_undoped_eV": 0.169, "change_eV": null}], "impurity_bands_in_the_gap": [{"spin": "majority", "mean_eV": 0.26, "range_eV": [0.18, 0.34], "filled_percent": 0, "on_the_dopant_percent": 9, "on_its_neighbours_percent": 16, "can_hold_electrons": 2}, {"spin": "majority", "mean_eV": 0.59, "range_eV": [0.47, 0.64], "filled_percent": 0, "on_the_dopant_percent": 8, "on_its_neighbours_percent": 13, "can_hold_electrons": 1}], "dopant's_own_levels": [{"shell": "d", "lies": "in the valence band", "spin": "majority", "mean_eV": -0.24, "range_eV": [-0.29, -0.18], "filled_percent": 100, "on_the_dopant_percent": 30}, {"shell": "d", "lies": "in the conduction band", "spin": "minority", "mean_eV": 1.3, "range_eV": [1.03, 1.6], "filled_percent": 0, "on_the_dopant_percent": 56}, {"shell": "d", "lies": "in the conduction band", "spin": "minority", "mean_eV": 1.99, "range_eV": [1.91, 2.08], "filled_percent": 0, "on_the_dopant_percent": 44}], "energies_looked_at_eV": [-1.2, 2.3]}, "TASK, a meta-GGA made for band gaps": {"k_mesh": "5×5×5, through Γ", "spin": "It was started with a moment, and the array's moments are all parallel. An edge's level is the two spins' mean.", "outcome": "It gives no free carriers.", "moment_bohr_magnetons": {"cell": 2.0, "in_the_dopant's_sphere": 3.4, "in_its_neighbours'": 0.37}, "undoped_gap_eV": 1.373, "conduction_edge": {"shift_eV": 0.045, "weight_kept_percent": 86, "on_the_dopant_percent": 9.4, "split_in_the_majority_spin_between": [{"shift_eV": 0.059, "weight_percent": 64}, {"shift_eV": 0.222, "weight_percent": 22}], "minority_spin_over_majority_eV": -0.111}, "valence_edge": {"note": "It isn't well defined, since the dopant spreads its weight over levels that lie well apart.", "split_in_the_majority_spin_between": [{"shift_eV": -0.24, "weight_percent": 62}, {"shift_eV": 0.629, "weight_percent": 33}]}, "gap_between_the_cell's_filled_and_empty_bands_at_the_k_points_run_eV": 0.251, "next_valleys": [{"band": "conduction", "at": "0.25 of the way from K to H", "from_the_edge_when_undoped_eV": 0.023, "change_eV": null}], "impurity_bands_in_the_gap": [{"spin": "majority", "mean_eV": 0.34, "range_eV": [0.27, 0.43], "filled_percent": 0, "on_the_dopant_percent": 6, "on_its_neighbours_percent": 14, "can_hold_electrons": 2}, {"spin": "majority", "mean_eV": 0.74, "range_eV": [0.61, 0.79], "filled_percent": 0, "on_the_dopant_percent": 5, "on_its_neighbours_percent": 13, "can_hold_electrons": 1}], "dopant's_own_levels": [{"shell": "d", "lies": "in the conduction band", "spin": "minority", "mean_eV": 1.54, "range_eV": [1.23, 1.78], "filled_percent": 0, "on_the_dopant_percent": 54}, {"shell": "d", "lies": "in the conduction band", "spin": "minority", "mean_eV": 2.16, "range_eV": [2.08, 2.2], "filled_percent": 0, "on_the_dopant_percent": 45}], "energies_looked_at_eV": [-1.1, 2.4]}, "LAK, a meta-GGA made for gaps and bonding": {"k_mesh": "5×5×5, through Γ", "spin": "It was started with a moment, and the array's moments are all parallel. An edge's level is the two spins' mean.", "outcome": "It gives no free carriers.", "moment_bohr_magnetons": {"cell": 2.0, "in_the_dopant's_sphere": 3.35, "in_its_neighbours'": 0.4}, "undoped_gap_eV": 1.193, "conduction_edge": {"shift_eV": 0.053, "weight_kept_percent": 85, "on_the_dopant_percent": 8.5, "split_in_the_minority_spin_between": [{"shift_eV": -0.19, "weight_percent": 10}, {"shift_eV": -0.009, "weight_percent": 78}, {"shift_eV": 0.082, "weight_percent": 7}], "minority_spin_over_majority_eV": -0.109}, "valence_edge": {"note": "It isn't well defined, since the dopant spreads its weight over levels that lie well apart.", "split_in_the_majority_spin_between": [{"shift_eV": -0.253, "weight_percent": 60}, {"shift_eV": 0.609, "weight_percent": 35}]}, "gap_between_the_cell's_filled_and_empty_bands_at_the_k_points_run_eV": 0.252, "next_valleys": [{"band": "conduction", "at": "0.25 of the way from K to H", "from_the_edge_when_undoped_eV": 0.164, "change_eV": null}], "impurity_bands_in_the_gap": [{"spin": "majority", "mean_eV": 0.32, "range_eV": [0.25, 0.4], "filled_percent": 0, "on_the_dopant_percent": 7, "on_its_neighbours_percent": 14, "can_hold_electrons": 2}, {"spin": "majority", "mean_eV": 0.69, "range_eV": [0.59, 0.74], "filled_percent": 0, "on_the_dopant_percent": 5, "on_its_neighbours_percent": 13, "can_hold_electrons": 1}], "dopant's_own_levels": [{"shell": "d", "lies": "in the valence band", "spin": "majority", "mean_eV": -0.48, "range_eV": [-0.52, -0.42], "filled_percent": 100, "on_the_dopant_percent": 27}, {"shell": "d", "lies": "in the conduction band", "spin": "minority", "mean_eV": 1.43, "range_eV": [1.16, 1.69], "filled_percent": 0, "on_the_dopant_percent": 54}, {"shell": "d", "lies": "in the conduction band", "spin": "minority", "mean_eV": 2.08, "range_eV": [1.98, 2.15], "filled_percent": 0, "on_the_dopant_percent": 45}], "energies_looked_at_eV": [-1.2, 2.3]}, "no_result": {"HSE06": "It wasn't run in this cell."}, "agreement": "The methods agree on the number of free carriers."}, "run_times": ["PBEsol relaxation of a doped cell in VASP, 6 runs (72 atoms): 971 to 4,067 s each on 16 vCPUs (AMD EPYC, Intel Xeon).", "r²SCAN+rVV10 relaxation of a doped cell in VASP, 6 runs (72 atoms): 1,284 to 6,348 s each on 32 vCPUs (AMD EPYC).", "r²SCAN+rVV10 stress of the doped cell in VASP (72 atoms): 5,804 s on 32 vCPUs (AMD EPYC).", "r²SCAN+rVV10 stress of the undoped cell in VASP (72 atoms): 1,275 s on 32 vCPUs (AMD EPYC).", "r²SCAN bands of the doped cell in VASP (72 atoms): 3,239 s on 32 vCPUs (AMD EPYC).", "r²SCAN bands of the undoped cell in VASP (72 atoms): 1,252 s on 32 vCPUs (Intel Xeon).", "TASK bands of the doped cell in VASP (72 atoms): 3,214 s on 32 vCPUs (Intel Xeon).", "TASK bands of the undoped cell in VASP (72 atoms): 1,290 s on 32 vCPUs (AMD EPYC).", "LAK bands of the doped cell in VASP (72 atoms): 3,280 s on 32 vCPUs (AMD EPYC).", "LAK bands of the undoped cell in VASP (72 atoms): 1,063 s on 32 vCPUs (AMD EPYC)."]}